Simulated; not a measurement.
{"formula": "SrSnF6", "space_group": "R-3m", "property": "relaxed structure and formation energy", "method": {"name": "r²SCAN", "program": "dft", "known_error": "On oxides and halides in our tests, it missed measured formation enthalpies by 0.07 eV per atom and volumes by 1% on average. Its competing phases and elements may have used any of our builds. Put on one zero, their energies agreed within 0.13 meV per atom in nine of ten, but about one magnetic run in fifty ended in another state."}, "notes": ["A learned potential took the relaxation's first steps, and DFT finished it. No distortion of lower symmetry was looked for, except any that an order of spins or orbitals brings, so the crystal may be unstable against one.", "The values with spin–orbit coupling rest on a further run, with no atom moved. All the others leave it out.", "The hull is built from a list of measured and predicted phases of these elements, in the same method. Most of those were relaxed by a learned potential and then loosely by DFT, which in a few left the potential's cell as it was.", "The formation energy is relative to fcc Sr (ferromagnetic in r²SCAN, unlike the real metal; the moments lower that metal by about 8 meV per Sr atom), grey Sn and F₂ molecules.", "The gap of a halide in r²SCAN is typically 25 to 35% too narrow, by our tests."], "structure": {"cell": {"a": 7.26, "c": 7.224}, "sites": [["Sr", "3a", 0, 0, 0], ["Sn", "3b", 0, 0, 0.5], ["F", "18h", 0.1221, 0.8779, 0.6704]], "relaxed_in": "r²SCAN", "before_relaxation": {"source": "a calculated one from the Open Quantum Materials Database", "space_group": "R-3m", "cell": {"a": 7.067, "c": 6.997}, "sites": [["Sr", "3a", 0, 0, 0], ["Sn", "3b", 0, 0, 0.5], ["F", "18h", 0.125, 0.875, 0.6766]]}}, "values": {"formation_energy_eV_per_atom": -3.312, "energy_above_hull_meV_per_atom": 23, "cohesive_energy_eV_per_atom": 4.6, "band_gap_eV": 5.81, "gap_is_direct": true, "least_direct_gap_eV": 5.81, "density_g_per_cm3": 4.84, "volume_Å3_per_atom": 13.74, "magnetic_order": "none", "formation_energy_with_spin_orbit_eV_per_atom": -3.308, "band_gap_with_spin_orbit_eV": 5.82, "least_direct_gap_with_spin_orbit_eV": 5.82, "dimensions_of_bonding": 3, "is_polar": false, "nearest_neighbours_Å": {"Sn–F": 1.97, "Sr–F": 2.66}, "neighbours": {"Sr": "12 F (6 at 2.66 and 6 at 2.83 Å)", "Sn": "6 F at 1.97 Å [SnF₆ octahedron, angles 85 to 95°]", "F": "1 Sn at 1.97 Å and 2 Sr at 2.66 and 2.83 Å"}, "shortest_distances_of_other_pairs_Å": {"Sr–Sn": 3.61}, "lowest_mixture_of_other_formulas": [{"formula": "Sr2SnF8", "space_group": "C2/m", "share_of_atoms": 0.688, "formation_energy_eV_per_atom": -3.574, "structure_is_from": "Alexandria"}, {"formula": "SnF4", "space_group": "I4/mmm", "share_of_atoms": 0.312, "formation_energy_eV_per_atom": -2.623, "structure_is_from": "the Materials Project"}], "energy_above_that_mixture_meV_per_atom": -35}, "notes_on_the_results": {"notes": ["Through its 12 F, Sr shares faces with 2 Sn, edges with 6 Sr, and corners with 6 Sn. Through its 6 F, Sn shares faces with 2 Sr, and corners with 6 Sr.", "The crystal lies 23 meV per atom above another structure of this formula, one from our own calculations in space group P4_2/m. That structure has a formation energy of −3.335 eV per atom and 14.6 Å³ per atom, and is listed with 16 atoms in its primitive cell. On its own mesh of k-points, that structure's gap is 6.2 eV in r²SCAN.", "No moments survive from a start with parallel spins.", "The band gap is direct, at Γ."]}, "run_times": {"relaxation_and_ground_state": ["The learned potential PET-MAD, first guess at the structure, which DFT may not use (8 atoms): 11 s on 4 vCPUs (AMD EPYC).", "r²SCAN single point, 3 runs (8 atoms): from 5 s (54 k-points) to 10 s (325 k-points) on 4 vCPUs (Intel Xeon), summing to 24 s.", "r²SCAN relaxation (8 atoms, 100 k-points, 5 steps): 6 s on 4 vCPUs (Intel Xeon).", "r²SCAN single point with band energies, 2 runs (8 atoms, 100 k-points): 6 s (bands at 3 k-points) and 10 s (bands at 82 k-points) on 4 vCPUs (Intel Xeon).", "r²SCAN+SOC single point with band energies (8 atoms, 54 k-points, bands at 8 k-points): 10 s on 4 vCPUs (Intel Xeon).", "Together these used 4.5 vCPU-minutes."]}}